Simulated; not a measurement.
{"formula": "InZrF5", "space_group": "C2/c", "property": "electric field gradients and quadrupole couplings", "method": {"name": "r²SCAN", "program": "dft", "known_error": "In our tests on 74 crystals, 83 quadrupole couplings of various elements lay typically 10% from the measured ones, and within 25% four times in five, though small ones can be far off."}, "notes": ["The gradients are for atoms at rest. Vzz is the tensor's principal value of largest size. A coupling is the size of eQVzz/h, for the isotope's tabulated quadrupole moment Q (Stone, IAEA, INDC(NDS)-0833, 2021). A site's number counts its element's sites in the structure's order.", "Spin–orbit coupling is left out, which can move the gradients at and beside In. In our tests it moved some heavy elements' by next to nothing, and Bi's in Bi₂Se₃ by over half.", "The remaining notes are on the crystal's structure and ground state.", "The gap of a halide in r²SCAN is typically 25 to 35% too narrow, by our tests."], "caution": "The crystal's structure or ground state is in some doubt; see the notes after the results.", "structure": {"cell": {"a": 8.123, "b": 7.994, "c": 8.004, "beta": 97.08}, "sites": [["In", "4e", 0, 0.4775, 0.25], ["Zr", "4a", 0, 0, 0], ["F", "4e", 0, 0.9221, 0.25], ["F", "8f", 0.0655, 0.2271, 0.0882], ["F", "8f", 0.2373, 0.0604, 0.5106]], "relaxed_in": "r²SCAN", "starting_structure": "a calculated one from the Alexandria database"}, "values": {"sites": {"In": {"Vzz_1e21_V_per_m2": -4.91, "asymmetry": 0.73, "Vzz_axis": "along b", "isotope": "115In", "quadrupole_coupling_size_MHz": 91.6, "highest_NQR_line_MHz": 14.6}, "Zr": {"Vzz_1e21_V_per_m2": 14.7, "asymmetry": 0.29, "isotope": "91Zr", "quadrupole_coupling_size_MHz": 62.8, "highest_NQR_line_MHz": 18.5}, "F1": {"Vzz_1e21_V_per_m2": 6.47, "asymmetry": 0.16}, "F2": {"Vzz_1e21_V_per_m2": 3.81, "asymmetry": 0.49}, "F3": {"Vzz_1e21_V_per_m2": -2.63, "asymmetry": 0.55}}}, "ground_state": {"method": "r²SCAN", "program": "dft", "energy_above_hull_meV_per_atom": 75, "magnetic_order": "none"}, "notes_on_the_results": {"notes": ["By Löwdin's projections, In's p orbital along the axis of Vzz holds 0.22 electrons, and the two across it 0.17 each on average. These counts move charge from anions to cations, so they compare only between sites with like neighbours, and to about 0.03 electron. In our tests an imbalance of under 0.2 electron followed the gradient poorly.", "The remaining notes are on the crystal's structure and ground state.", "The crystal's relaxation moved far from the starting structure.", "Another structure of this formula, one built by analogy with a form of TlZrF₅, in space group P2_1/c, lies 69 meV per atom below the crystal."]}, "run_times": {"this_property": ["r²SCAN single point with electric field gradients (14 atoms, 147 k-points): 15 s on 4 vCPUs (AMD EPYC).", "r²SCAN single point (14 atoms, 147 k-points): 20 s on 4 vCPUs (AMD EPYC).", "Together these used 2.3 vCPU-minutes."]}}